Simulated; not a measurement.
{"formula": "CuNb(PO4)2", "space_group": "P2_1/m", "property": "lattice thermal conductivity", "of": {"temperature_K": 600}, "method": {"name": "the phonons' Boltzmann equation with three-phonon, four-phonon and isotope scattering, and wave-like tunnelling between branches, on forces from r²SCAN", "program": "The DFT code, phono3py 4.13 and FourPhonon 1.3, with our own scripts for the force constants", "known_error": "In our test of r²SCAN near 300 K on 7 crystals with such strongly damped phonons, it was typically a factor of 1.4 from the measured value, and mostly too low."}, "notes": ["The crystal is taken as perfectly ordered, and any mixing of its elements on one kind of site, as in a solid solution, would usually lower the conductivity, and greatly if their masses differ widely.", "The conductivity is a mean over directions, for the perfect lattice as it is at 0 K, whether or not that survives to this temperature.", "The force constants were fitted to the forces in 70 randomly displaced supercells, with Born charges found by perturbation theory with r²SCAN.", "The strongest bonds set the cubic forces' share, which says little of a loosely held atom.", "The carriers' medians are weighted by the heat that each mode carries, and that of the free path needn't be the product of the other two. These medians follow whichever modes still carry the heat, so more scattering can raise them.", "Branches are counted from the lowest at each wavevector.", "The phonons' mesh has 245 wavevectors, and a listed mode's share of the heat is that of all its equivalent wavevectors together. The modes nearest Γ also stand for the longer waves that the mesh misses, so their shares, and those of the lowest frequencies, depend on the mesh. The four-phonon rates are sampled at random, so the lifetime and share of a mode that is scattered mostly that way can be far off.", "Tunnelling between branches is in the conductivity, and is left out of the shares of the heat and of the medians.", "An element's sites are numbered in the order in which the structure lists them.", "Wavevectors q are in the reciprocal axes of the conventional cell.", "The remaining notes are on the crystal's structure and ground state.", "r²SCAN binds monovalent Cu in oxides too weakly against divalent Cu and the metal, by about 0.1 eV for each Cu atom in our test against measurement. So it makes Cu₂O unstable against CuO and Cu, though the real one is stable.", "r²SCAN puts Cu's and Ag's filled d levels too high, so such a compound's gap is typically 0.8 to 1.5 eV too narrow, and can close."], "caution": "Some of these results are doubtful; see the notes after them.", "structure": {"cell": {"a": 5.084, "b": 6.066, "c": 9.728, "beta": 91.79}, "sites": [["Cu", "2e", 0.0981, 0.25, 0.215], ["Nb", "2e", 0.4228, 0.25, 0.7249], ["P", "2e", 0.5772, 0.25, 0.4063], ["P", "2e", 0.8458, 0.25, 0.9072], ["O", "2e", 0.1212, 0.25, 0.8439], ["O", "2e", 0.2838, 0.25, 0.3878], ["O", "2e", 0.649, 0.25, 0.563], ["O", "2e", 0.8623, 0.25, 0.0594], ["O", "4f", 0.2909, 0.5432, 0.6572], ["O", "4f", 0.3223, 0.5582, 0.1593]], "relaxed_in": "r²SCAN", "starting_structure": "a calculated one from the Alexandria database"}, "values": {"conductivity_W_per_m_K": 1.8, "conductivity_by_axis_W_per_m_K": {"a": 1.7, "b": 2.1, "c": 1.7}, "principal_conductivities_W_per_m_K": [1.4, 2.1, 2.1], "isotopically_pure_conductivity_W_per_m_K": 1.8, "conductivity_in_100_nm_grains_W_per_m_K": 1.6, "conductivity_by_axis_within_one_100_nm_grain_W_per_m_K": {"a": 1.5, "b": 1.9, "c": 1.5}, "frequency_below_which_heat_is_carried_in_100_nm_grains_cm-1": {"50%": 57, "90%": 257}, "percent_of_heat_by_the_lowest_three_branches_in_100_nm_grains": 65, "lattice_thermal_diffusivity_mm2_per_s": 0.64, "isochoric_heat_capacity_MJ_per_m3_K": 2.88, "heat_carriers": {"median_free_path_nm": 12, "median_speed_km_per_s": 2.6, "median_lifetime_ps": 4.0, "percent_of_heat_capacity_that_carries_half_the_heat": 0.77}, "frequency_below_which_heat_is_carried_cm-1": {"50%": 52, "90%": 235}, "percent_of_heat_by_frequency_cm-1": {"0 to 50": 46, "50 to 100": 32, "100 to 150": 4, "150 to 200": 5, "200 to 250": 4, "250 to 300": 2, "300 to 350": 2, "over 350": 5}, "percent_of_heat_by_branch": {"1": 25, "2": 27, "3": 17, "4": 4, "5": 1, "6": 1, "7 to 72": 23}, "modes_that_carry_the_most_heat": [{"branch": 2, "at": "q = (1/7, 0, 0)", "equivalent_wavevectors": 2, "frequency_cm-1": 28, "speed_km_per_s": 3.2, "lifetime_ps": 17, "percent_of_heat": 3.3}, {"branch": 2, "at": "q = (0, 0, 1/5)", "equivalent_wavevectors": 2, "frequency_cm-1": 19, "speed_km_per_s": 2.7, "lifetime_ps": 32, "percent_of_heat": 2.9}, {"branch": 1, "at": "q = (0, 0, 1/5)", "equivalent_wavevectors": 2, "frequency_cm-1": 18, "speed_km_per_s": 2.6, "lifetime_ps": 34, "percent_of_heat": 2.8}, {"branch": 2, "at": "q = (0, 1/7, 0)", "equivalent_wavevectors": 2, "frequency_cm-1": 23, "speed_km_per_s": 3.0, "lifetime_ps": 21, "percent_of_heat": 2.7}, {"branch": 3, "at": "q = (1/7, 0, 0)", "equivalent_wavevectors": 2, "frequency_cm-1": 43, "speed_km_per_s": 3.8, "lifetime_ps": 9.5, "percent_of_heat": 2.6}, {"branch": 1, "at": "q = (1/7, 1/7, 0)", "equivalent_wavevectors": 4, "frequency_cm-1": 36, "speed_km_per_s": 2.9, "lifetime_ps": 8.9, "percent_of_heat": 2.1}, {"branch": 1, "at": "q = (0, 1/7, 1/5)", "equivalent_wavevectors": 4, "frequency_cm-1": 24, "speed_km_per_s": 2.5, "lifetime_ps": 13, "percent_of_heat": 2.1}, {"branch": 2, "at": "q = (0, 1/7, 1/5)", "equivalent_wavevectors": 4, "frequency_cm-1": 38, "speed_km_per_s": 3.5, "lifetime_ps": 6.7, "percent_of_heat": 2.0}], "heat_capacity_weighted_anharmonic_linewidth_percent_of_frequency": 5.2, "that_linewidth_without_four_phonon_scattering_percent": 2.7, "cubic_forces_at_classical_thermal_displacements_percent_of_harmonic": 19, "four_phonon_percent_of_heat_carrying_phonons_scattering": 30, "tunnelling_percent_of_conductivity": 27}, "ground_state": {"method": "r²SCAN", "program": "dft", "energy_above_hull_meV_per_atom": 81, "magnetic_order": "none"}, "notes_on_the_results": {"notes": ["The direction of the lowest principal value lies 43° from a.", "The conductivity would be 44% higher without four-phonon scattering, and unchanged in the relaxation-time approximation.", "Our own correction for the longest sound waves, which phono3py's mesh samples poorly, gives 12% of the conductivity.", "The grains' walls are taken to scatter every phonon. The conductivity in grains includes 0.50 W/(m K) of tunnelling, which was calculated again with the walls' scattering added to the modes' widths. The values by axis within one grain include tunnelling.", "Tunnelling isn't calculated again for the mean values without four-phonon scattering and with one isotope of each element, but is held at 0.49 W/(m K).", "By the fitted force constants, the lowest optical mode at Γ is 52 cm⁻¹, with 34% of its kinetic energy on Cu, 31% on O (13% on O6), 24% on Nb and 10% on P; and the lowest mode of the waves that double the cell, at q = (0, 0, 1/2), is 36 cm⁻¹, moving the atoms mostly along a, with 35% of its kinetic energy on O (13% on O6), 29% on Nb, 21% on Cu and 15% on P (11% on P2). Under 40 cm⁻¹ the fit can be off by tens of cm⁻¹, and can hide a weak instability. A mode can be low because its atoms are heavy, so these shares needn't show which atom is held most loosely.", "At 600 K its phonons are strongly damped. Heat then also shifts their frequencies, which is left out, and can change the value by a third or more.", "A separate calculation of its harmonic spectrum, by frozen waves, found no imaginary mode at its own wavevectors."]}, "run_times": {"this_property": ["Drawing of randomly displaced supercells: 3 s on 4 vCPUs (AMD EPYC).", "r²SCAN single point, 74 runs: from 22 s (72 atoms, 24 k-points) to 4.5 min (120 atoms, 48 k-points) on 16 vCPUs, summing to 70 min.", "r²SCAN DFPT permittivity and Born charges with their ground state (24 atoms, 120 k-points, further k-points of its own for the field's response): 37 s on 16 vCPUs (AMD EPYC).", "phono3py and FourPhonon, phonon Boltzmann transport with three-phonon scattering and randomly sampled four-phonon processes, after a fit of force constants to given forces (24 atoms, 245 three-phonon q-points): 6.6 min on 16 vCPUs (Intel Xeon).", "Together these used 21 vCPU-hours."]}}